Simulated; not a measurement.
{"formula": "Ta2Rh2InSb", "space_group": "I-42d", "property": "spin–orbit splittings at the band edges", "method": {"name": "r²SCAN with spin–orbit coupling", "program": "dft", "known_error": "In our tests on 11 semiconductors with no atom heavier than tellurium, r²SCAN's split-off energies were typically 5% under the measured ones (in Carrier and Wei, arXiv:cond-mat/0403409), while its gaps are usually too narrow, and its spin splittings have had only one test against measurement (Sakano et al., arXiv:1205.3005)."}, "notes": ["The bands, and so the gap, were made self-consistent with spin–orbit coupling, with no atom moved.", "The remaining notes are on the crystal's structure and ground state.", "In an intermetallic compound, boride, carbide or silicide of a transition metal, the gap in r²SCAN can be too wide as well as too narrow."], "values": {"r²SCAN_gap_without_the_coupling_eV": 0.92, "r²SCAN_gap_with_the_coupling_eV": 0.86, "valence_top_at": "Γ", "conduction_bottom_at": "Γ", "valence_spin_splitting_meV": 0, "valence_spin_splitting_coefficient_α_eV_Å": 0.07, "conduction_spin_splitting_meV": 0, "conduction_spin_splitting_coefficient_α_eV_Å": 0.1}, "structure": {"cell": {"a": 6.15, "c": 12.325}, "sites": [["Ta", "8c", 0, 0, 0.2463], ["Rh", "8d", 0.2592, 0.25, 0.125], ["In", "4a", 0, 0, 0], ["Sb", "4b", 0, 0, 0.5]], "relaxed_in": "r²SCAN", "starting_structure": "a calculated one from the Open Quantum Materials Database"}, "ground_state": {"method": "r²SCAN", "program": "dft", "energy_above_hull_meV_per_atom": 19, "magnetic_order": "none"}, "notes_on_the_results": {"notes": ["Without the coupling, neither edge is a threefold level that lies clear of the other bands, so no split-off energy is given.", "Spins at the valence edge: the band's two branches lie within 1 meV of each other. Near Γ they part by 2αk, with a linear coefficient α of 0.07 eV Å across [0 0 1] and next to nothing along it. The two branches carry next to no spin.", "Spins at the conduction edge: the band's two branches lie within 1 meV of each other. Near Γ they part by 2αk, with a linear coefficient α of 0.10 eV Å across [0 0 1] and next to nothing along it. The spins turn the opposite way to k as k goes round the point, in Dresselhaus's pattern. Their component along any one axis makes up at most 50% of their squared length, with each direction of k weighted by its splitting squared. Rashba's pattern makes up 0% of the spins' squared length, with the same weights."]}, "run_times": {"this_property": ["r²SCAN+SOC single point with band energies (12 atoms, 75 k-points, with a search for the band edges over many further k-points): 60 s on 16 vCPUs (AMD EPYC)."]}}